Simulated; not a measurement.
{"formula": "Ca3In2As4", "space_group": "Pnnm", "property": "point defect", "of": {"defect": "Gd on Ca's site", "site": ["Ca", "2a", 0, 0, 0]}, "method": {"name": "r²SCAN+rVV10 supercell at one k-point, searched from several starting structures in PBEsol, corrected for its size, and set against HSE06's band edges, with the 4f electrons of Gd held in the core, as many as Gd³⁺ has, but put in the valence for a final correction to the energy", "program": "VASP 6.6.1, with our DFT code for the band edges and the permittivity, and pydefect 0.10.1 for the correction", "known_error": "This sort of defect wasn't checked systematically, but donors' levels deeper than 0.1 eV were 0.4 eV from measured ones on average, and anion vacancies' 0.6 eV; any level at which the 4f shell of Gd gains or loses an electron is missing, and so is any charge that needs one; formation energies were 0.5 eV off for Schottky and Frenkel pairs, nearly all in halides, and a like calculation of neutral oxygen vacancies was 0.8 eV off. The correction for Gd's 4f electrons hasn't been checked against measurement."}, "notes": ["Charges from +1 to −3 were calculated, in a supercell of 72 atoms whose images lie 10.9 Å apart. There, at one mean-value k-point, away from Γ, VASP relaxed 21 defect structures with PBEsol, and then, with r²SCAN+rVV10, the best at each charge that the defect held. A relaxation stops, often at its first step in the second functional, once it is predicted to gain under 4 meV more in the first or 8 meV in the second, and that gain is counted. One that runs out of steps may have up to 50 meV left. The size correction (after Kumagai and Oba) uses a static permittivity of 16 to 24 by axis. Of two sites it is on the one that is lowest at a charge of +1, by 0.20 eV in PBEsol. Its other charges were started only there, and on another site its levels may differ.", "Only the nearest neighbours are listed, so longer bonds may be left out."], "caution": "The crystal's structure or ground state is in some doubt; see the notes after the results.", "structure": {"cell": {"a": 6.606, "b": 16.095, "c": 4.314}, "sites": [["Ca", "2a", 0, 0, 0], ["Ca", "4g", 0.2779, 0.1954, 0], ["In", "4g", 0.14, 0.4117, 0], ["As", "4g", 0.2289, 0.827, 0], ["As", "4g", 0.2576, 0.5708, 0]], "relaxed_in": "r²SCAN+rVV10", "starting_structure": "a calculated one from the Materials Project"}, "values": {"host_band_gap_eV": 0.88, "stable_charges": [1, 0], "transition_levels": [{"charges": "+1/0", "above_valence_band_eV": 0.87, "below_conduction_band_eV": 0.01, "kind": "shallow donor"}], "formation_energy_with_fermi_level_at_valence_band_top_eV": {"+1": 0.16, "0": 1.03, "-1": null}, "formation_energy_with_fermi_level_in_mid_gap_eV": 0.6, "growth_for_these_energies": {"favours_the_defect": "most", "chemical_potentials_from_elements_at_0_K_eV": {"Gd": null, "Ca": null}, "in_equilibrium_with": null}}, "ground_state": {"method": "r²SCAN+rVV10", "program": "our DFT code", "energy_above_hull_meV_per_atom": 0, "magnetic_order": "none"}, "notes_on_the_results": {"notes": ["Aligned by the mean electrostatic potential, HSE06's valence-band top lies 0.13 eV below r²SCAN+rVV10's, and its conduction-band bottom 0.10 eV above r²SCAN+rVV10's, whose gap is 0.65 eV with the supercell's settings. Unless it is said below, a deep level stays put while those edges move, so its depth changes by that edge's shift.", "The level (+1/0) is shallow: no deeper state of its electron was found by a search that began in PBEsol, and a hydrogen-like model with a calculated band mass of 0.14 free-electron masses binds it by under 0.01 eV. No negative state was found to be stable in the gap (though the crossing (+1/−1) lies only 0.38 eV inside the conduction band).", "At a charge of +1, it has 6 As at 2.90 to 3.09 Å and 4 In at 3.54 Å, where Ca had 6 As at 2.92 to 3.17 Å and 4 In at 3.51 Å.", "At a charge of −1 it or the atoms near it can rearrange, but the best such structure that was found misses being stable by 0.77 eV where it comes nearest: it has 6 As at 2.87 to 3.25 Å and 3 In at 3.08 to 3.52 Å, where Ca had 6 As at 2.92 to 3.17 Å and 4 In at 3.51 Å (of which 1 In is now 3.75 Å away).", "The 4f electrons of Gd are held in the core, so any band edge, level or trapping that they would bring is left out. But the competing phases have those electrons in the valence. So VASP repeated the finished supercell that way at a charge of +1, with the atoms held and seven more unpaired electrons, and likewise the ferromagnetic metal. That moved the formation energy by +0.14 eV at +1, which the energies here include. The change at +1 is taken to hold at a charge of 0 too, where Gd's own state is much the same. The change wasn't calculated at charges of −1, −2 and −3, where Gd's share of the defect's electrons, or of their spin, may differ. An energy or a crossing that is quoted there borrows another charge's change. That matters most where Gd has an unpaired electron, which may gain a few tenths of an eV by aligning with the 4f spin. Each charge's spin and structure were chosen with the 4f electrons still in the core.", "With the Fermi level at the valence-band top, the formation energy is roughly 2.68 eV at a charge of −1, roughly 4.39 eV at −2 and roughly 5.85 eV at −3. By these runs those charges are never stable, and in a larger cell the defect may not keep them.", "A further or more stable competing phase may rule out the chemical potentials that this study found for its formation energies, so those potentials aren't given. The formation energies themselves would hardly change.", "The remaining notes are on the crystal's structure and ground state.", "Learned potentials relaxed some other structures of this formula and put them higher, and DFT didn't calculate them, so one may still be lower.", "At its size, the gap in r²SCAN+rVV10 is typically 20 to 40% too narrow, by our tests, and can be under half the real one."]}, "run_times": {"this_property": ["Our DFT code, r²SCAN single point, 2 runs (18 atoms): 15 s (24 k-points) and 22 s (84 k-points) on 4 vCPUs (AMD EPYC).", "Our DFT code, r²SCAN single point with band energies (18 atoms, 48 k-points, bands at 90 k-points): 24 s on 16 vCPUs (AMD EPYC).", "Our DFT code, r²SCAN single point with band energies (18 atoms, 48 k-points, bands at 4 k-points): 20 s on 4 vCPUs (AMD EPYC).", "Our DFT code, HSE06 single point with band energies (18 atoms, 32 k-points, bands at 1 k-point): 1.9 min on 32 vCPUs (Intel Xeon).", "Our DFT code, r²SCAN single point with band energies (18 atoms, 64 k-points, bands at 4 k-points): 21 s on 4 vCPUs (AMD EPYC).", "Our DFT code, r²SCAN DFPT Γ-point phonons, permittivity and Born charges with their ground state (18 atoms, 84 k-points, further k-points of its own for the field's response): 8.8 min on 16 vCPUs (Intel Xeon).", "pydefect, finite-size charge corrections, 32 runs: 2 to 4 s each on 4 vCPUs, summing to 78 s.", "Its runs, timed or not, include those on the perfect crystal, and any on an element, but not those behind its hull of competing phases."]}}